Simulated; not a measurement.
{"formula": "LiGaP2Se6", "space_group": "P-31c", "property": "refractive index and optical absorption", "method": {"name": "r²SCAN+rVV10 by independent particles, moved to HSE06's gap, without excitons, local fields, phonons or spin–orbit coupling", "program": "dft", "known_error": "In our tests on 54 crystals with direct gaps over 1.2 eV, it missed the refractive index measured below the gap by 3% on average, while Abbe numbers were about a quarter too high, and absorption near the edge was often only half the measured."}, "notes": ["Local fields would lower the index and the absorption most for light polarised perpendicular to its layers. In our tests on four layered semiconductors, that index less the one within the layers was 0.2 to 0.6 too high, so a large birefringence may be half the real one, and a small one many times too small or of the wrong sign.", "The onsets share the error of HSE06's gap. In our tests on 150 semiconductors to which it gave 1 to 4 eV, HSE06 missed the measured gap by 0.3 eV on average, and was up to about 1 eV too narrow in ionic ones.", "The remaining notes are on the crystal's structure and ground state.", "The gap in r²SCAN+rVV10 is typically 20 to 30% too narrow, by our tests."], "caution": "Some of these results are doubtful; see the notes after them.", "values": {"refractive_index_at_long_wavelengths": 2.77, "electronic_permittivity": 7.67, "refractive_index_at_589_nm": 3.1, "refractive_index_at_589_nm_by_polarisation": {"across c": 3.3, "along c": 2.65}, "birefringence_at_long_wavelengths": 0.443, "birefringence_at_589_nm": 0.645, "abbe_number": null, "onset_of_direct_absorption_at_1_per_μm_eV": 2.31, "onset_above_band_gap_eV": 0.49, "onset_of_direct_absorption_at_10_per_μm_eV": 2.88, "direct_absorption_at_589_nm_per_μm": 0.3, "efficiency_of_an_ideal_solar_cell_0.5_μm_thick_by_direct_absorption_percent": 14.2}, "structure": {"cell": {"a": 6.303, "c": 13.377}, "sites": [["Li", "2c", "1/3", "2/3", 0.25], ["Ga", "2a", 0, 0, 0.25], ["P", "4f", "1/3", "2/3", 0.6672], ["Se", "12i", 0.0068, 0.3221, 0.6239]], "relaxed_in": "r²SCAN+rVV10", "starting_structure": "a guess, made by putting other elements into another crystal's structure, and relaxing or resizing it with learned potentials"}, "ground_state": {"method": "r²SCAN+rVV10", "program": "dft", "energy_above_hull_meV_per_atom": 0, "magnetic_order": "none"}, "notes_on_the_results": {"notes": ["Every transition is moved up by 0.49 eV, which makes the least direct gap 2.00 eV, as in HSE06. The band gap in HSE06 is 1.82 eV, and without phonons nothing is absorbed between the two.", "The transition across r²SCAN+rVV10's least direct gap, at Γ, is forbidden or nearly so: its Kane energy 2|p|²/m is under 0.01 eV. The first transition at that point whose mean Kane energy is 1 eV or more lies 0.33 eV higher.", "Direct absorption that is under 1 per μm, but can still matter in a thick piece, begins at the least direct gap of 2.00 eV.", "Some polarisation reaches 1 per μm at 2.25 eV, and at 2.68 eV all of them do, a spread of 0.43 eV. By axis, it is first reached at 2.25 eV across c and 2.68 eV along c.", "Up to 9 eV, the mean ε₂, smoothed by 0.1 eV, has peaks of 13 at 4.7 eV, 8.1 at 7.4 eV and 8.0 at 8.1 eV.", "Light of 589 nm lies above the direct gap, so the index there is the real part of a complex one, which we haven't tested and which can change fast with the wavelength. The mean index rises by 0.3127 from 656 to 486 nm, for an Abbe number of 6.7, which doesn't count, since the crystal absorbs at or near those wavelengths.", "Sunlight (AM1.5G) offers 19.2 mA/cm² above the band gap of 1.82 eV, of which a film 500 nm thick on a mirror, with no reflection at its front, absorbs 10.2 by direct transitions. With only the radiative loss of a perfect absorber with that gap, a film's efficiency would be 14.2%."]}, "run_times": {"this_property": ["HSE06 single point with band energies (20 atoms, 48 k-points, bands at 5 k-points): 2.3 min on 16 vCPUs (Intel Xeon).", "r²SCAN+rVV10 single point with independent-particle optics (20 atoms, 48 k-points, 208 bands, k·p interpolation between the k-points): 1.9 min on 4 vCPUs (Intel Xeon).", "r²SCAN+rVV10 single point with independent-particle optics (20 atoms, 48 k-points, 1 k-point for the optics, 34 empty bands): 56 s on 4 vCPUs (Intel Xeon).", "Together these used 47 vCPU-minutes."]}}